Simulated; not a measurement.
{"formula": "CdBeSe2", "space_group": "Pmc2_1", "property": "electric field gradients and quadrupole couplings", "method": {"name": "r²SCAN", "program": "dft", "known_error": "In our tests on 74 crystals, 83 quadrupole couplings of various elements lay typically 10% from the measured ones, and within 25% four times in five, though small ones can be far off."}, "notes": ["The gradients are for atoms at rest. Vzz is the tensor's principal value of largest size. A coupling is the size of eQVzz/h, for the isotope's tabulated quadrupole moment Q (Stone, IAEA, INDC(NDS)-0833, 2021). A site's number counts its element's sites in the structure's order.", "The remaining notes are on the crystal's structure and ground state.", "The gap in r²SCAN is typically 20 to 30% too narrow, by our tests."], "caution": "Some of these results are doubtful; see the notes after them.", "values": {"sites": {"Cd": {"Vzz_1e21_V_per_m2": -4.63, "asymmetry": 0.44}, "Be": {"Vzz_1e21_V_per_m2": -0.093, "asymmetry": 0.83, "Vzz_axis": "at 27° to its shortest bond (to Se)", "isotope": "9Be", "quadrupole_coupling_size_MHz": 0.119, "highest_NQR_line_MHz": 0.066}, "Se1": {"Vzz_1e21_V_per_m2": -0.77, "asymmetry": 0.64}, "Se2": {"Vzz_1e21_V_per_m2": -6.88, "asymmetry": 0.74}}}, "structure": {"cell": {"a": 3.898, "b": 7.02, "c": 6.548}, "sites": [["Cd", "2a", 0, 0.1741, 0], ["Be", "2b", 0.5, 0.3448, 0.4937], ["Se", "2a", 0, 0.1921, 0.4025], ["Se", "2b", 0.5, 0.3738, 0.8363]], "relaxed_in": "r²SCAN", "starting_structure": "a calculated one from the Alexandria database"}, "ground_state": {"method": "r²SCAN", "program": "dft", "energy_above_hull_meV_per_atom": 53, "magnetic_order": "none"}, "notes_on_the_results": {"notes": ["Where the asymmetry is near 1, Vzz's sign and axis say little."]}, "run_times": {"this_property": ["r²SCAN single point with electric field gradients (8 atoms, 224 k-points): 15 s on 4 vCPUs (AMD EPYC)."]}}